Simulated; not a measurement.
{"formula": "C10H8O6Zn", "space_group": "C2/c", "property": "Bader charges", "method": {"name": "r²SCAN+rVV10, with Bader's analysis of the density", "program": "our DFT code", "known_error": "In our tests on over 100 crystals, our DFT code's and VASP's mean charges of an element differed by 0.01 e in the median, and by about 0.3 e at most, in perchlorates, where our DFT code's match a calculation with all the electrons."}, "notes": ["Sites are numbered by element in the order of the structure's list, and are given only where an element's atoms differ by 0.05 e or more.", "A Bader charge is not an oxidation state: in a salt it's usually smaller, and in an alloy it also counts how the atoms share the space.", "Our own script averages the atoms' charges, and gives any maximum of the density on a bond between two like atoms of a non-metal or metalloid to those atoms.", "The remaining notes are on the crystal's structure and ground state.", "The gap in r²SCAN+rVV10 is typically 20 to 30% too narrow, by our tests."], "structure": {"cell": {"a": 16.44, "b": 8.464, "c": 7.261, "beta": 97.66}, "sites": [["Zn", "4e", 0, 0.0859, 0.25], ["H", "8f", 0.0524, 0.3965, 0.018], ["H", "8f", 0.1393, 0.5078, 0.122], ["H", "8f", 0.1533, 0.3256, 0.0046], ["H", "8f", 0.24, 0.0989, 0.7852], ["C", "8f", 0.0965, 0.128, 0.5945], ["C", "8f", 0.1145, 0.3898, 0.0905], ["C", "8f", 0.1741, 0.1936, 0.5405], ["C", "8f", 0.178, 0.2791, 0.3752], ["C", "8f", 0.2461, 0.1662, 0.6613], ["O", "8f", 0.0278, 0.1641, 0.5037], ["O", "8f", 0.1024, 0.0375, 0.7337], ["O", "8f", 0.1077, 0.3055, 0.2583]], "relaxed_in": "r²SCAN+rVV10", "starting_structure": "a measured one from the Crystallography Open Database"}, "values": {"mean_charges_e": {"Zn": 1.43, "H": 0.07, "C": 0.54, "O": -1.22}, "charges_of_unlike_sites_e": {"H1": 0.09, "H2": 0.04, "H3": 0.04, "H4": 0.1, "C1": 1.71, "C2": 0.44, "C3": 0.0, "C4": 0.54, "C5": -0.02, "O1": -1.26, "O2": -1.24, "O3": -1.15}, "mean_basin_volumes_Å3": {"Zn": 9.3, "H": 6.8, "C": 8.9, "O": 14.4}}, "ground_state": {"method": "r²SCAN+rVV10", "program": "our DFT code", "energy_above_hull_meV_per_atom": 234, "magnetic_order": "none"}, "notes_on_the_results": {"notes": ["The basins leave out 5% of the cell, where the density is under 0.001 electrons per bohr³."]}, "run_times": {"this_property": ["Our DFT code, r²SCAN+rVV10 single point with Bader charges (50 atoms, 80 k-points): 29 s on 16 vCPUs (AMD EPYC)."]}}